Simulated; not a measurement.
{"reaction": "[MoOF(OH)₃(H₂O)]⁻ + e⁻ ⇌ [MoF(OH)₅]²⁻", "what": "Reduction of Mo(V) with 1 × fluoride, at a net charge of −1, to Mo(IV), with no proton", "ligand": {"name": "fluoride", "as_a_neutral_molecule": "HF", "SMILES_without_its_movable_protons,_and_with_its_donors_numbered": "[F-:1]"}, "about": "An equilibrium in water at 25 °C and infinite dilution, of the sort that decides what wet etches, cleans and polishes dissolve and keep in solution. A complex here has one central atom, and is given in its lowest form found, with whatever number of bound waters that has. Ions and ligands are crossed to fill series, so many of these species would really precipitate, polymerise or react further, or form too slowly to be seen, and none of that is considered.", "series": ["Reduction of M(V) with 1 × fluoride, at a net charge of −1, to M(IV), with no proton", "Reduction of Mo(V) with 1 × L, at a net charge of −1, to Mo(IV), with no proton", "Reduction of Mo(V) with n × fluoride, at a net charge of −1, to Mo(IV), with no proton", "Reduction of Mo(V) with 1 × fluoride, at a net charge of q, to Mo(IV), with no proton"], "method": {"solvent": "There are two models of the water, both inside a continuum. The fuller one gives each solute 12 explicit outer waters, beyond any that are bound to its centre. The other has no outer waters. The continuum has no hydrogen bonds, and hydrates small or highly charged ions too weakly, so without outer waters a reaction that neutralises charge is often too favourable by many powers of ten.", "structures": "The learned potential OrbMol-v2, with a cheap continuum and corrections from DFT, searched the number of bound waters, the donors, the protons' places, the shape and the conformation. The lowest forms were then relaxed in B3LYP-D4 by PySCF, in C-PCM water with SMD's radii, with def2-SVP on H to F, def2-TZVP on heavier atoms (less the main groups' f functions), and diffuse functions on N, chalcogens and halogens. They were ranked by their free energy in ωB97M-V, the main method, less 8 kJ/mol for each bound water, which is our estimate of its gain from outer waters. The lowest was given outer waters, as were any close second and any likely form with one or two more bound waters, which may last only among outer ones. The lowest of those was then taken, by that method and the potential's vibrations, or by DFT's own where those were in doubt. It's used in every method. The model with no outer waters uses the form from which that cluster was begun, which needn't be its own lowest. Except under its clusters, a species is described below as it is with no outer waters.", "outer_waters": "The learned potential searched about 250 arrangements of the outer waters on that form, and B3LYP-D4 relaxed the whole of the likeliest cluster in which the solute keeps its protons and ligands. Its vibrations are from one-sided differences of DFT's forces, less the potential's estimate of their anharmonic error. A solute X has the chemical potential of X(H₂O)₁₂, less that of (H₂O)₁₂ at a twelfth of the liquid's concentration. One minimum so stands for the liquid's many arrangements. Bound waters may come off as it relaxes, which leaves more than 12 outer ones, and those further ones are subtracted at water's own chemical potential. The solute's conformation isn't searched again among the waters, so it may keep an inner hydrogen bond that they would really open. A free ligand, or an ion with only water's ligands, usually has the mean of two or three independent searches. Any CCSD(T) value with outer waters is ωB97M-V's, plus what CCSD(T) changes in the reaction without them, in which each proton is for this counted as H₃O⁺ less H₂O. There is none if a species has another form among the waters.", "free_energies": "All methods share the terms for nuclear motion: a rigid rotor with B3LYP-D4's unscaled harmonic vibrations, from differences of its forces, with Grimme's free-rotor entropy for modes under about 100 cm⁻¹. Small imaginary wavenumbers, which waters' nearly free turns often give, count as real. The terms include the spin's multiplicity and the symmetry number, which for a complex and its clusters is that of its donors on the nearest ideal polyhedron, halved if it's chiral and its ligand isn't. A linear complex has the whole molecule's, if that is larger. Other forms, conformers and orbital degeneracy aren't counted. Solutes are at 1 mol/L, and water is the pure liquid.", "stand_ins": "So it searched again, with a closed-shell element standing in for the centre, for the forms and outer waters of [MoOF(OH)₃(H₂O)]⁻, and for the forms and outer waters of [MoF(OH)₅]²⁻. DFT relaxed both results with the real element, and the second was taken if it was clearly lower or a new form.", "energies": "Final energies are single points by PySCF, in the def2-TZVPD basis with density fitting, in SMD's continuum of water at 25 °C, with SMD18's radii for Br and I and at least 2 Å for each metal. Elements past Kr have def2's scalar-relativistic core potentials, and there is no other relativity, no spin–orbit coupling and no counterpoise correction. The second continuum is C-PCM, with 1.2 times the van der Waals radii (1.32 Å for H, and at least 2.4 Å for metals) and no surface tensions. The values in a vacuum are on the same structures. There most ions with two or more negative charges don't bind their last electrons, which only the basis holds in. Open shells are unrestricted. Several fillings of the centre's open shell were tried where its levels lie close.", "water": "With outer waters, a water molecule's chemical potential is the step from (H₂O)₁₂ to (H₂O)₁₃, by the means of about 16 searches of each. Without them, it's that of one molecule in the continuum, at 55.34 mol/L.", "protons": "With outer waters, the proton's chemical potential is calculated, as the step from (H₂O)₁₂ to H⁺(H₂O)₁₂. Without them it isn't calculated: its hydration free energy is −1112.5 kJ/mol, which Tissandier and colleagues derived from measurements (as given by Kelly, Cramer and Truhlar, J. Phys. Chem. B 111, 408).", "electrons": "The electron is at the standard hydrogen electrode, with H₂ gas at 1 bar calculated in the same method.", "properties": "Charges, spins and Wiberg's bond orders are of ωB97M-V's orbitals in SMD, in intrinsic atomic orbitals that are built on the free atoms' Hartree–Fock orbitals. The frontier levels are that calculation's too, where the lowest empty one is often a diffuse state, and the dipole is about the centre of mass.", "tests": "Of 464 species that were searched again with twice the starts, 13 came out over 14 kJ/mol lower with outer waters, which is 2.5 powers of ten in a constant, and 13 as much higher. The largest fall was 25 kJ/mol. Of 925 searches of outer waters on ions that had several, 1 ended over 25 kJ/mol above their middle one, or the lower of two. Such a stray is left out, but wouldn't be noticed in a complex with a ligand, which nearly always has only one. In 189 reactions with no outer waters, ωB97M-V/def2-QZVPPD was 2.9 kJ/mol from the main method on average (4.2% of their free energies' mean size). In 189 reactions with no outer waters, ωB97M-V by Psi4 was 0.9 kJ/mol from the main method on average (1.3% of their free energies' mean size).", "runs": "The runs below include those on rival forms, whose warnings needn't apply to the forms that are used."}, "results": [{"model": "with 12 outer waters", "equation": "[MoOF(OH)₃(H₂O)]⁻ + e⁻ ⇌ [MoF(OH)₅]²⁻", "known_error": "Against 76 potentials that were measured, or follow from measured constants, ωB97M-V's values with 12 outer waters were 0.20 V off on average (34% of their mean size), with a mean error of +0.12. The other methods' average misses were: PBE0-D3(BJ) 0.19, r²SCAN-D4 0.31, CCSD(T) 0.08 (on 12). Between like-charged cases that differ only in the ion or the ligand, the 104 changes were off by 35% of their measured mean size, and 96% of the 83 of 0.2 V or more had the right sign. Within one oxidation state, the 46 changes were off by 14% of their measured mean size, and 100% of the 35 of 0.2 V or more had the right sign. The check of ωB97M-V, whose marks were 0.3 V, 50% and 85%, was passed. For the 4 with this case's charges, the mean error was +0.44. Too few have this ion or this ligand to give an error for those.", "scatter": "Independent searches of one solute's outer waters scatter by about 6 kJ/mol, which here is a standard deviation of about 0.08 in the value.", "standard potential against the hydrogen electrode, in V": {"ωB97M-V": -0.85, "PBE0-D3(BJ)": -0.83, "r²SCAN-D4": -1.09}, "agreement": "The 3 methods agree in sign, and span 0.26, or 31% of ωB97M-V's value. They share the structures and the model of the water, whose errors aren't in that spread."}, {"model": "with no outer waters", "equation": "[MoOF(OH)₃(H₂O)]⁻ + e⁻ ⇌ [MoF(OH)₅]²⁻", "known_error": "Against 76 potentials that were measured, or follow from measured constants, ωB97M-V's values with no outer waters were 0.47 V off on average (83% of their mean size), with a mean error of +0.43. The other methods' average misses were: PBE0-D3(BJ) 0.36, r²SCAN-D4 0.27, LC-ωPBE-D3(BJ) 0.44, CCSD(T) 0.29 (on 12). Between like-charged cases that differ only in the ion or the ligand, the 104 changes were off by 29% of their measured mean size, and 99% of the 83 of 0.2 V or more had the right sign. Within one oxidation state, the 46 changes were off by 18% of their measured mean size, and 100% of the 35 of 0.2 V or more had the right sign. The check of ωB97M-V, whose marks were 0.3 V, 50% and 85%, was missed. For the 4 with this case's charges, the mean error was +0.18. Too few have this ion or this ligand to give an error for those.", "standard potential against the hydrogen electrode, in V": {"ωB97M-V": -1.13, "PBE0-D3(BJ)": -1.43, "r²SCAN-D4": -1.63, "LC-ωPBE-D3(BJ)": -1.24}, "agreement": "The 4 methods agree in sign, and span 0.50, or 44% of ωB97M-V's value. They share the structures and the model of the water, whose errors aren't in that spread.", "in_another_continuum": {"ωB97M-V in C-PCM": -1.36}}], "free_energy's_parts_kJ_per_mol, with H₂ as the reductant": {"ωB97M-V energy in a vacuum": 1842.6, "ωB97M-V SMD solvation": -599.3, "the protons' cited hydration": -1112.5, "B3LYP-D4 nuclear motion, with spin and symmetry": -21.5, "total with no outer waters": 109.3, "ωB97M-V change to the model with outer waters": -27.8, "total with 12 outer waters": 81.6}, "species": [{"species": "[MoOF(OH)₃(H₂O)]⁻", "spin": "doublet", "spins_tried": ["doublet"], "ωB97M-V_⟨S²⟩": 0.755, "coordination_number": 6, "shape": "distorted octahedral", "opposite_each_other": ["F and OH", "H₂O and O", "OH and OH"], "bonds_to_the_centre": [{"donor": "F", "B3LYP-D4_lengths_Å": [1.983], "ωB97M-V_bond_orders": [0.5]}, {"donor": "O", "B3LYP-D4_lengths_Å": [1.698], "ωB97M-V_bond_orders": [1.78]}, {"donor": "OH", "B3LYP-D4_lengths_Å": [1.971, 1.983, 1.985], "ωB97M-V_bond_orders": [0.67, 0.64, 0.64]}, {"donor": "H₂O", "B3LYP-D4_lengths_Å": [2.629], "ωB97M-V_bond_orders": [0.1]}], "ωB97M-V_charges_e": {"Mo": 1.82, "F": -0.65, "OH, on average": -0.53, "O": -0.65, "H₂O": 0.06}, "ωB97M-V_spin_on_the_centre": 0.97, "most_positive_proton": {"on": "O", "ωB97M-V_charge_e": 0.416, "B3LYP-D4_bond_length_Å": 0.97}, "ωB97M-V_levels_eV": {"highest filled": -8.327, "lowest empty": 0.73}, "ωB97M-V_dipole_D": 9.54, "ωB97M-V_SMD_solvation_energy_kJ_per_mol": -327.6, "B3LYP-D4_zero_point_energy_kJ_per_mol": 177.5, "symmetry_number": 1, "searched": {"relaxations by the learned potential": 264, "constitutions ranked by DFT": 12, "forms that DFT began to relax": 15}, "other_forms": [{"form": "[MoOF(OH)₃]⁻", "spin": "doublet", "shape": "square pyramidal", "donors": {"F": 1, "OH": 3, "O": 1}, "free_energy_above_it_with_no_outer_waters_kJ_per_mol": {"ωB97M-V": -15.4, "PBE0-D3(BJ)": -21.0, "r²SCAN-D4": -15.8, "LC-ωPBE-D3(BJ)": -18.9}}], "B3LYP-D4_harmonic_wavenumbers_cm⁻¹": "17i 101 129 138 151 216 222 236 249 265 283 298 315 343 353 419 482 526 531 583 721 753 899 949 1573 3763 3772 3772 3781 3843", "B3LYP-D4_atoms_Å": "Mo 0.000 0.000 0.000; F 1.880 0.521 0.352; O -1.680 -0.975 0.333; O -0.388 1.037 -1.287; O -0.450 1.033 1.632; O 0.780 -1.604 -0.870; O 0.744 -1.552 1.987; H -1.806 -1.798 -0.164; H -1.344 0.857 1.966; H 0.169 -2.325 -1.087; H 0.034 -1.649 2.640; H 0.876 -2.446 1.634", "forms_compared_with_outer_waters": {"about": "Each is from its own search, and as DFT left it. Their free energies are by ωB97M-V and B3LYP-D4's vibrations, since the learned potential's were in doubt here.", "forms": [{"form": "[MoOF(OH)₃(H₂O)]⁻", "spin": "doublet", "shape": "octahedral", "donors": {"F": 1, "OH": 3, "O": 1, "H₂O": 1}, "free_energy_kJ_per_mol": 0}, {"form": "[MoOF(OH)₃]⁻", "spin": "doublet", "shape": "trigonal bipyramidal", "donors": {"F": 1, "OH": 3, "O": 1}, "free_energy_kJ_per_mol": 9}]}, "its_clusters_with_outer_waters": [{"hydrogen_bonds_given_to_the_outer_waters": 5, "hydrogen_bonds_taken_from_them": 5, "ωB97M-V_charge_on_them_e": -0.13, "B3LYP-D4_bonds_to_the_centre_Å": {"F": [2.002], "O": [1.696], "OH": [1.982, 1.998, 2.003], "H₂O": [2.38]}, "ωB97M-V_chemical_potential_less_that_with_no_outer_waters_kJ_per_mol": -3.7}], "the_first_cluster's_B3LYP-D4_atoms_Å": "Mo 0.000 0.000 0.000; F 1.954 0.429 0.067; O -1.742 -0.846 0.509; O -0.477 1.004 -1.280; O -0.161 1.217 1.557; O 0.515 -1.660 -0.986; O 0.742 -1.433 1.749; H -1.812 -1.780 0.222; H -1.047 1.342 1.958; H -0.153 -2.370 -0.957; H 0.569 -1.232 2.693; H 0.706 -2.408 1.658; O 0.252 -0.893 4.438; H -0.688 -0.948 4.155; H 0.492 0.067 4.374; O -4.530 2.375 1.311; H -5.422 2.195 1.645; H -4.358 1.668 0.636; O 3.831 -1.103 1.394; H 3.152 -0.509 1.010; H 3.505 -1.313 2.296; O -2.261 -0.990 3.170; H -2.073 -0.995 2.191; H -2.971 -1.634 3.309; O -1.489 -3.588 -0.133; H -0.726 -3.970 0.360; H -1.802 -4.283 -0.731; O -3.880 0.450 -0.498; H -4.569 -0.220 -0.613; H -3.098 -0.043 -0.127; O 2.743 -3.068 -0.349; H 1.980 -2.508 -0.655; H 3.223 -2.477 0.274; O -1.123 3.229 4.850; H -1.411 3.014 5.750; H -1.727 2.716 4.256; O -2.529 1.737 3.068; H -3.292 1.981 2.490; H -2.601 0.769 3.228; O 0.829 -4.174 1.222; H 1.101 -4.845 1.866; H 1.631 -3.958 0.677; O 3.006 -1.749 4.054; H 2.054 -1.588 4.212; H 3.125 -2.696 4.224; O 1.038 1.675 3.939; H 0.713 1.544 3.010; H 0.368 2.275 4.337"}, {"species": "[MoF(OH)₅]²⁻", "spin": "triplet", "spins_tried": ["triplet", "singlet"], "ωB97M-V_⟨S²⟩": 2.008, "coordination_number": 6, "shape": "octahedral", "opposite_each_other": ["F and OH", "OH and OH", "OH and OH"], "bonds_to_the_centre": [{"donor": "F", "B3LYP-D4_lengths_Å": [2.043], "ωB97M-V_bond_orders": [0.44]}, {"donor": "OH", "B3LYP-D4_lengths_Å": [1.981, 2.01, 2.011, 2.085, 2.087], "ωB97M-V_bond_orders": [0.69, 0.64, 0.63, 0.51, 0.5]}], "ωB97M-V_charges_e": {"Mo": 1.72, "F": -0.71, "OH, on average": -0.6}, "ωB97M-V_spin_on_the_centre": 1.84, "most_positive_proton": {"on": "O", "ωB97M-V_charge_e": 0.376, "B3LYP-D4_bond_length_Å": 0.97}, "ωB97M-V_levels_eV": {"highest filled": -7.385, "lowest empty": 0.84}, "ωB97M-V_dipole_D": 4.87, "ωB97M-V_SMD_solvation_energy_kJ_per_mol": -926.8, "B3LYP-D4_zero_point_energy_kJ_per_mol": 168.9, "symmetry_number": 4, "searched": {"relaxations by the learned potential": 528, "constitutions ranked by DFT": 21, "forms that DFT began to relax": 26}, "other_forms": [{"form": "[MoOF(OH)₃]²⁻", "spin": "singlet", "shape": "trigonal bipyramidal", "donors": {"F": 1, "OH": 3, "O": 1}, "free_energy_above_it_with_no_outer_waters_kJ_per_mol": {"ωB97M-V": 16.9, "PBE0-D3(BJ)": 25.9, "r²SCAN-D4": 42.2, "LC-ωPBE-D3(BJ)": 35.2}}], "B3LYP-D4_harmonic_wavenumbers_cm⁻¹": "121 131 148 152 162 179 186 208 212 229 248 292 357 398 407 432 458 464 489 575 680 684 690 715 732 3759 3768 3771 3794 3794", "B3LYP-D4_atoms_Å": "Mo 0.000 0.000 0.000; F -0.759 1.748 -0.736; O 0.374 1.038 1.681; O -0.580 -0.819 -1.741; O -1.850 -0.545 0.798; O 0.836 -1.664 0.676; O 1.836 0.533 -0.833; H 1.193 1.557 1.642; H -1.468 -1.207 -1.707; H -1.978 -0.198 1.693; H 0.220 -2.226 1.174; H 2.533 -0.111 -0.640", "its_clusters_with_outer_waters": [{"hydrogen_bonds_given_to_the_outer_waters": 5, "hydrogen_bonds_taken_from_them": 9, "ωB97M-V_charge_on_them_e": -0.66, "B3LYP-D4_bonds_to_the_centre_Å": {"F": [2.048], "OH": [1.966, 1.98, 2.03, 2.096, 2.106]}, "ωB97M-V_chemical_potential_less_that_with_no_outer_waters_kJ_per_mol": -38.5}], "the_first_cluster's_B3LYP-D4_atoms_Å": "Mo 0.000 0.000 0.000; F -1.128 1.655 -0.429; O 0.215 0.852 1.830; O -0.433 -0.627 -1.828; O -1.692 -0.964 0.801; O 1.178 -1.516 0.423; O 1.683 1.026 -0.713; H 0.864 1.577 1.865; H -1.094 -1.338 -1.974; H -2.097 -0.392 1.480; H 0.770 -2.260 0.901; H 2.444 0.427 -0.827; O -0.213 4.104 0.203; H -0.596 3.233 -0.047; H 0.681 3.865 0.525; O -0.665 -2.993 2.126; H -1.169 -2.273 1.634; H -1.302 -3.698 2.311; O -1.827 -0.291 5.216; H -1.000 -0.607 4.764; H -2.396 -1.073 5.267; O -3.695 -2.280 -0.263; H -3.845 -3.042 0.316; H -2.939 -1.766 0.166; O 1.569 2.484 -2.911; H 1.630 1.966 -2.050; H 2.449 2.865 -3.040; O 2.187 2.903 1.053; H 3.121 3.154 1.093; H 2.114 2.192 0.343; O -2.299 1.187 2.832; H -1.361 1.187 2.515; H -2.254 0.714 3.690; O 3.035 -1.672 -3.559; H 2.298 -1.039 -3.776; H 3.781 -1.389 -4.109; O -2.213 -2.738 -2.487; H -2.805 -2.682 -1.694; H -1.712 -3.559 -2.367; O 0.396 -1.019 3.809; H 0.382 -0.313 3.110; H 0.070 -1.814 3.334; O 3.576 -1.274 -0.839; H 2.744 -1.513 -0.365; H 3.390 -1.447 -1.790; O 0.941 -0.009 -4.025; H 1.226 0.907 -3.808; H 0.390 -0.262 -3.230"}], "run_times": ["a search by a learned potential (OrbMol-v2, with a cheap continuum), with single points and forces by B3LYP-D4 in C-PCM water in PySCF, 3 runs (12 atoms): 94 to 184 s each on 8 vCPUs (AMD EPYC, Intel Xeon).", "relaxation of the likeliest forms by B3LYP-D4 in C-PCM water, in PySCF, 6 runs (12 atoms): 244 to 513 s each on 8 vCPUs (AMD EPYC, Intel Xeon).", "a search by a learned potential (OrbMol-v2, with a cheap continuum and a closed-shell stand-in for the centre), with single points and forces by B3LYP-D4 in C-PCM water in PySCF, 3 runs (12 atoms): 117 to 248 s each on 8 vCPUs (AMD EPYC, Intel Xeon).", "a search by a learned potential (OrbMol-v2, with a cheap continuum), with single points by B3LYP-D4 in C-PCM water in PySCF (3 atoms): 18 s on 8 vCPUs (AMD EPYC).", "relaxation of the likeliest forms by B3LYP-D4 in C-PCM water, in PySCF (3 atoms): 17 s on 4 vCPUs (AMD EPYC).", "vibrations by B3LYP-D4 in C-PCM water, in PySCF, 4 runs (2 to 9 atoms): 5 to 201 s each on 4 vCPUs (AMD EPYC).", "def2-TZVPD single points in PySCF, in four functionals in SMD water, and in ωB97M-V also in C-PCM and a vacuum, 13 runs (2 to 12 atoms): 5 to 392 s each on 4 vCPUs (AMD EPYC, Intel Xeon).", "vibrations by B3LYP-D4 in C-PCM water, in PySCF, 2 runs (12 atoms): 117 to 159 s each on 16 vCPUs (AMD EPYC).", "a search of outer waters by a learned potential (OrbMol-v2, with a cheap continuum), 3 runs (45 to 48 atoms): 796 to 1,107 s each on 32 vCPUs (AMD EPYC).", "relaxation with outer waters by B3LYP-D4 in C-PCM water, in PySCF, 6 runs (45 to 48 atoms): 1,062 to 1,951 s each on 16 vCPUs (AMD EPYC, Intel Xeon).", "a search of outer waters by a learned potential (OrbMol-v2, with a cheap continuum), with a closed-shell stand-in for the centre, 3 runs (45 to 48 atoms): 786 to 1,193 s each on 32 vCPUs (AMD EPYC, Intel Xeon).", "def2-TZVPD single points in PySCF, in three functionals in SMD water, 3 runs (45 to 48 atoms): 965 to 1,280 s each on 16 vCPUs (AMD EPYC).", "vibrations with outer waters by B3LYP-D4 in C-PCM water, in PySCF, 6 runs (45 to 48 atoms): 1,291 to 3,273 s each on 32 vCPUs (AMD EPYC, Intel Xeon).", "relaxation by B3LYP-D4 in C-PCM water, in PySCF (2 atoms): 17 s on 4 vCPUs (AMD EPYC)."]}